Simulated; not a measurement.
{"formula": "VFeRuSi", "space_group": "F-43m", "property": "altermagnetism and spin splitting", "method": {"name": "r²SCAN", "program": "dft", "known_error": "Its classing of a given order agreed with a second analysis for all 137 antiferromagnets in our tests, so it is as sure as the calculated order and structure."}, "notes": ["The remaining notes are on the crystal's structure and ground state.", "r²SCAN puts the magnetic metals Cr, Fe and Co too low in energy beside many of their compounds, so one that has been made can seem unstable, most of all where that element is among its competing phases.", "r²SCAN can give a metal moments that are too large, or that the real one lacks, and can choose the wrong order."], "caution": "The crystal's structure or ground state is in some doubt; see the notes after the results.", "values": {"is_altermagnet": false, "largest_spin_moment_within_a_sphere_μB": 1.91}, "structure": {"cell": {"a": 5.797}, "sites": [["V", "4a", 0, 0, 0], ["Fe", "4c", 0.25, 0.25, 0.25], ["Ru", "4d", 0.75, 0.75, 0.75], ["Si", "4b", 0.5, 0.5, 0.5]], "relaxed_in": "r²SCAN", "starting_structure": "a calculated one from the Open Quantum Materials Database"}, "ground_state": {"method": "r²SCAN", "program": "dft", "energy_above_hull_meV_per_atom": 38, "magnetic_order": "antiferromagnetic"}, "notes_on_the_results": {"notes": ["In the calculated order, spins are opposed in 2/3 of the Fe–Fe pairs at 4.10 Å and in none at 5.80 Å. The real crystal's pattern can be another.", "It isn't an altermagnet, since a translation takes one spin's atoms to the other's, which makes the two spins' bands the same at every k-point. None of the orders that were searched is one.", "The remaining notes are on the crystal's structure and ground state.", "In its magnetic order, a distortion strains the crystal by up to 1.9%, which is averaged out in the structure that is given."]}}